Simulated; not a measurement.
{"formula": "Bi2(SO4)3", "space_group": "R-3c", "property": "large polarons", "method": {"name": "r²SCAN, by Fröhlich's model and Feynman's solution of it, from the band masses, the Born charges and the vibrations at Γ", "program": "dft", "known_error": "In our tests on six simple semiconductors and halides, the electrons' coupling lay within 20% of the value that follows from measurements in five (listed by Devreese, arXiv:cond-mat/0004497) and was half of it in CuCl (whose measured phonon we took from memory), and holes, edges of d or f bands and compounds of Pb, Bi or Po weren't tested."}, "notes": ["The values leave out spin–orbit coupling.", "The remaining notes are on the crystal's structure and ground state.", "With spin–orbit coupling a gap in r²SCAN is usually too narrow, so it needn't be nearer the real one than the gap without."], "values": {"electron_frohlich_coupling": null, "electron_polaron_binding_meV": null, "electron_polaron_mass_m_e": null, "hole_frohlich_coupling": null, "hole_polaron_binding_meV": null, "hole_polaron_mass_m_e": null, "mean_longitudinal_polar_phonon_meV": null}, "structure": {"cell": {"a": 9.343, "c": 23.494}, "sites": [["Bi", "12c", 0, 0, 0.1424], ["S", "18e", 0.3, 0, 0.25], ["O", "36f", -0.0016, 0.2104, 0.1982], ["O", "36f", 0.016, 0.2001, 0.9184]], "relaxed_in": "r²SCAN", "starting_structure": "a calculated one from the Alexandria database"}, "ground_state": {"method": "r²SCAN", "program": "dft", "energy_above_hull_meV_per_atom": 40, "magnetic_order": "none"}, "notes_on_the_results": {"notes": ["A vibration at Γ is imaginary, at 45i cm⁻¹, so the crystal would distort. That vibration's kinetic energy is 99% O. The model can't be solved with that vibration. ε∞, which doesn't depend on the vibrations, is 2.83.", "The remaining notes are on the crystal's structure and ground state.", "The crystal lies 40 meV per atom above another structure of this formula, one from the Materials Project in space group C2/c.", "Without spin–orbit coupling, a wide gap in r²SCAN of an oxide of Bi is typically within about 10% of the measured edge of absorption."]}, "run_times": {"this_property": ["r²SCAN DFPT Γ-point phonons, permittivity and Born charges with their ground state (34 atoms, 16 k-points, further k-points of its own for the field's response): 65 s on 16 vCPUs (AMD EPYC).", "r²SCAN single point with band energies, 4 runs (34 atoms, 16 k-points): from 8 s (bands at 11 k-points) to 22 s (bands at 56 k-points) on 16 vCPUs, summing to 49 s.", "Together these used 30 vCPU-minutes."]}}